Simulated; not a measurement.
{"formula": "Ba2AgSi3", "space_group": "Fddd", "property": "point defect", "of": {"defect": "C on Si's site", "site": ["Si", "16f", 0.125, 0.4653, 0.125]}, "method": {"name": "r²SCAN supercell at one k-point, searched from several starting structures in PBEsol, corrected for its size, and set against HSE06's band edges", "program": "VASP 6.6.1, with our DFT code for the band edges and the permittivity, and pydefect 0.10.1 for the correction", "known_error": "This sort of defect wasn't checked systematically, but donors' levels deeper than 0.1 eV were 0.4 eV from measured ones on average, and anion vacancies' 0.6 eV; formation energies were 0.5 eV off for Schottky and Frenkel pairs, nearly all in halides, and a like calculation of neutral oxygen vacancies was 0.8 eV off; those tests had no host whose gap r²SCAN closes."}, "notes": ["Aligned by the mean electrostatic potential, HSE06's valence-band top lies 0.11 eV below r²SCAN's, and its conduction-band bottom 0.02 eV below r²SCAN's, whose gap is 0.07 eV with the supercell's settings. Unless it is said below, a deep level stays put while those edges move, so its depth changes by that edge's shift.", "An electron that might trap itself beside it wasn't sought. Only the nearest neighbours are listed, so longer bonds may be left out.", "The remaining notes are on the crystal's structure and ground state.", "In an intermetallic compound, boride, carbide or silicide of a transition metal, the gap in r²SCAN can be too wide as well as too narrow."], "caution": "Some of these results are doubtful; see the notes after them.", "structure": {"origin_choice": 2, "cell": {"a": 8.615, "b": 14.934, "c": 19.893}, "sites": [["Ba", "16g", 0.125, 0.125, 0.0006], ["Ba", "16g", 0.125, 0.125, 0.5004], ["Ag", "16f", 0.125, 0.292, 0.125], ["Si", "16f", 0.125, 0.4653, 0.125], ["Si", "32h", 0.114, 0.2953, 0.878]], "relaxed_in": "r²SCAN", "starting_structure": "a measured one from the Crystallography Open Database"}, "values": {"host_band_gap_eV": 0.17, "stable_charges": [0], "transition_levels": [], "formation_energy_with_fermi_level_at_valence_band_top_eV": {"0": 1.98}, "formation_energy_with_fermi_level_in_mid_gap_eV": 1.98, "growth_for_these_energies": {"favours_the_defect": "most", "chemical_potentials_from_elements_at_0_K_eV": {"C": -0.11, "Si": -0.72}, "in_equilibrium_with": ["solid BaAg₂ from the Materials Project", "solid BaC₆ from the Materials Project", "solid BaSi from the Materials Project"]}}, "ground_state": {"method": "r²SCAN", "program": "our DFT code", "energy_above_hull_meV_per_atom": 0, "magnetic_order": "none"}, "notes_on_the_results": {"notes": ["Charges from +2 to −2 were calculated, in a supercell of 72 atoms whose images lie 12.4 Å apart. There, at one mean-value k-point, away from Γ, VASP relaxed 18 defect structures with PBEsol, and then, with r²SCAN, the best at each charge that the defect held. A relaxation stops, often at its first step in the second functional, once it is predicted to gain under 4 meV more in the first or 8 meV in the second, and that gain is counted. One that runs out of steps may have up to 50 meV left. The size correction (after Kumagai and Oba) uses a static permittivity of 27 to 41 by axis, from our DFT code's perturbation theory with r²SCAN. That functional gives this crystal a direct gap of only 0.11 eV, so the permittivity is a rough one, from a coarse k-mesh that avoids the points of high symmetry. Of two sites it is on the one that is lowest at a charge of 0, by 0.08 eV in PBEsol. Its other charges were started only there, and on another site its levels may differ.", "The defect is neutral at every Fermi level, with no level in the gap.", "At a charge of 0, it has 2 Si at 1.91 Å and 1 Ag at 2.52 Å, where Si had 2 Si at 2.38 Å and 1 Ag at 2.59 Å, and lies 0.3 Å off the site.", "With the Fermi level at the valence-band top, the formation energy is 3.58 eV at a charge of +2. By these runs that charge is never stable, and in a larger cell the defect may not keep it.", "The remaining notes are on the crystal's structure and ground state.", "Learned potentials relaxed some other structures of this formula and put them higher, and DFT didn't calculate them, so one may still be lower."]}, "run_times": {"this_property": ["Our DFT code, r²SCAN single point (24 atoms, 3×3×3 k-mesh): 19 s on 4 vCPUs (AMD EPYC).", "Our DFT code, HSE06 single point with band energies, 3 runs (24 atoms, 45 k-points): from 5.8 min (bands at 2 k-points) to 7.0 min (bands at 4 k-points) on 32 vCPUs (AMD EPYC), summing to 19 min.", "Our DFT code, r²SCAN single point with band energies (24 atoms, 45 k-points, bands at 4 k-points): 13 s on 16 vCPUs (AMD EPYC).", "Our DFT code, r²SCAN DFPT permittivity and Born charges with their ground state (24 atoms, 3×3×3 k-mesh): 11 min on 16 vCPUs (AMD EPYC).", "Our DFT code, r²SCAN DFPT Γ-point phonons with their ground state (24 atoms, 3×3×3 k-mesh): 77 min on 16 vCPUs (AMD EPYC).", "pydefect, finite-size charge corrections, 14 runs: 2 to 4 s each on 4 vCPUs, summing to 41 s.", "Its runs, timed or not, include those on the perfect crystal, and any on an element, but not those behind its hull of competing phases."]}}